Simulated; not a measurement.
{"formula": "Sc2Zn6Si3", "space_group": "P-62m", "property": "relaxed structure and formation energy", "method": {"name": "r²SCAN", "program": "dft", "known_error": "On alloys and other crystals with few anions or none in our tests, it missed measured formation enthalpies by 0.05 eV per atom and volumes by 1.5% on average. Its competing phases and elements may have used any of our builds. Put on one zero, their energies agreed within 0.13 meV per atom in nine of ten, but about one magnetic run in fifty ended in another state."}, "notes": ["A learned potential took the relaxation's first steps, and DFT finished it. No distortion of lower symmetry was looked for, except any that an order of spins or orbitals brings, so the crystal may be unstable against one.", "The hull is built from a list of measured and predicted phases of these elements, in the same method. Most of those were relaxed by a learned potential and then loosely by DFT, which in a few left the potential's cell as it was.", "In our tests the cohesive energies of 22 transition metals missed by 0.4 eV per atom on average, and a compound carries its elements' errors in proportion.", "The states at the Fermi level are averaged over about 0.1 eV.", "A label such as Zn1 counts that element's sites, in the structure's order.", "The formation energy is relative to hcp Sc (ferromagnetic in r²SCAN, unlike the real metal; the moments lower that metal by about 40 meV per Sc atom), hcp Zn and diamond Si.", "Our list of phases has no other structure of this formula, so none was compared."], "values": {"formation_energy_eV_per_atom": -0.292, "energy_above_hull_meV_per_atom": 47, "cohesive_energy_eV_per_atom": 3.1, "band_gap_eV": 0.0, "states_at_fermi_level_per_eV_per_atom": 0.21, "unenhanced_sommerfeld_coefficient_mJ_per_K2_per_mol_of_atoms": 0.49, "density_g_per_cm3": 5.29, "volume_Å3_per_atom": 16.16, "magnetic_order": "none", "dimensions_of_bonding": 3, "is_polar": false, "nearest_neighbours_Å": {"Zn–Si": 2.35, "Sc–Si": 2.97}, "neighbours": {"Sc": "6 Si at 2.97 Å and 9 Zn (3 at 3.06 and 6 at 3.23 Å)", "Zn1": "2 Si at 2.38 Å, 6 Zn (2 at 2.47 and 4 at 2.69 Å) and 2 Sc at 3.06 Å", "Zn2": "3 Si (1 at 2.35 and 2 at 2.54 Å), 4 Zn at 2.69 Å and 4 Sc at 3.23 Å", "Si": "5 Zn (1 at 2.35, 2 at 2.38 and 2 at 2.54 Å) and 4 Sc at 2.97 Å"}, "shortest_distances_of_other_pairs_Å": {"Sc–Sc": 3.87, "Si–Si": 3.87}, "lowest_mixture_of_other_formulas": [{"formula": "Sc3Zn4Si2", "space_group": "P-62m", "share_of_atoms": 0.46, "formation_energy_eV_per_atom": -0.606, "structure_is_by_analogy": true}, {"formula": "ScZn12", "space_group": "I4/mmm", "share_of_atoms": 0.369, "formation_energy_eV_per_atom": -0.163, "structure_is_from": "the Materials Project"}, {"formula": "Si", "share_of_atoms": 0.171}], "energy_above_that_mixture_meV_per_atom": 47}, "structure": {"cell": {"a": 7.287, "c": 3.866}, "sites": [["Sc", "2c", "1/3", "2/3", 0], ["Zn", "3f", 0.1956, 0, 0], ["Zn", "3g", 0.7082, 0, 0.5], ["Si", "3g", 0.3863, 0, 0.5]], "relaxed_in": "r²SCAN", "before_relaxation": {"source": "a calculated one from the Alexandria database", "space_group": "P-62m", "cell": {"a": 7.35, "c": 3.898}, "sites": [["Sc", "2c", "1/3", "2/3", 0], ["Zn", "3f", 0.1968, 0, 0], ["Zn", "3g", 0.7097, 0, 0.5], ["Si", "3g", 0.3886, 0, 0.5]]}}, "notes_on_the_results": {"notes": ["No lower state came from starting with parallel spins.", "Its electrons could fill whole bands, but these overlap the next by at least 0.97 eV."]}, "run_times": {"relaxation_and_ground_state": ["The learned potential PET-MAD, first guess at the structure, which DFT may not use (11 atoms): 11 s on 4 vCPUs (Intel Xeon).", "r²SCAN single point, 5 runs (11 atoms): from 8 s (225 k-points, light settings) to 18 s (637 k-points) on 4 vCPUs (AMD EPYC), summing to 72 s.", "r²SCAN relaxation (11 atoms, 250 k-points, 5 steps): 16 s on 4 vCPUs (AMD EPYC).", "r²SCAN single point with band energies (11 atoms, 360 k-points, bands at 128 k-points): 23 s on 16 vCPUs (Intel Xeon).", "Together these used 13 vCPU-minutes."]}}